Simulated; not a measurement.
{"series": "Ions by the loss of OMe from M(OMe), in the gas", "what_changes": "the central atom, M", "about": "These values are gathered from the members' own records, and the series may have further members that aren't given here. A pair of members is compared in the methods that have both. The methods disagree on it if two put it in opposite orders, each by more than any stated margin, and it's otherwise too close to tell if one is within that margin. Signs are counted likewise. A percentage is null where the mean size is within the margin. Agreement between methods doesn't show that they're right.", "quantities": [{"quantity": "the threshold at 0 K of dissociative attachment, with the electron on what is lost, in eV", "methods_and_checks": ["A threshold is the least energy that an electron has to bring for the parts at rest, with no barrier or resonance calculated, and a negative one means that the step gives out energy. Single points in PySCF, in a triple-zeta basis with diffuse functions (quadruple zeta for CCSD(T)), on ωB97X-D3(BJ) structures, with a shared spin–orbit shift and, unless the value is vertical, zero-point energy. A member may never have been made. Each ion has the lowest form that any start reached. Other isomers weren't searched for, and may lie lower. Thresholds of attachment aren't checked against measurements."], "members": [{"member": "e⁻ + Mg(OMe) → Mg + OCH3⁻", "ωB97M-V": 0.76, "PBE0-D3(BJ)": 1.01, "r²SCAN-D4": 1.18, "B2GP-PLYP-D3(BJ)": 1.05, "CCSD(T)": 1.02}, {"member": "e⁻ + Sc(OMe) → Sc + OCH3⁻", "note": "In the reference determinant of CCSD(T), Sc(OMe) is a mixture of spins (⟨S²⟩ is 0.22, against 0.00 for a pure singlet), which makes CCSD(T) and B2GP-PLYP-D3(BJ) less sure.", "ωB97M-V": 2.89, "PBE0-D3(BJ)": 3.0, "r²SCAN-D4": 3.21, "B2GP-PLYP-D3(BJ)": 3.02, "CCSD(T)": 3.22}, {"member": "e⁻ + Y(OMe) → Y + OCH3⁻", "note": "One determinant may give only part of the spin–orbit lowering of the free Y, so thresholds that produce it may be too high.", "ωB97M-V": 3.6, "PBE0-D3(BJ)": 3.56, "r²SCAN-D4": 3.36, "B2GP-PLYP-D3(BJ)": 3.77, "CCSD(T)": 3.77}, {"member": "e⁻ + La(OMe) → La + OCH3⁻", "note": "In the reference determinant of CCSD(T), La is a mixture of spins (⟨S²⟩ is 1.19, against 0.75 for a pure doublet), which makes CCSD(T) and B2GP-PLYP-D3(BJ) less sure. One determinant may give only part of the spin–orbit lowering of the free La, so thresholds that produce it may be too high.", "ωB97M-V": 3.45, "PBE0-D3(BJ)": 3.35, "r²SCAN-D4": 3.27, "B2GP-PLYP-D3(BJ)": 3.53, "CCSD(T)": 3.51}, {"member": "e⁻ + Ti(OMe) → Ti + OCH3⁻", "note": "The methods disagree on the spin of Ti(OMe): the doublet is lower in ωB97M-V, by up to 0.06 eV. The relaxed Ti(OMe) is taken as the quartet in every method. The methods disagree on the spin of Ti: the quintet is lower in r²SCAN-D4, by up to 0.37 eV. The relaxed Ti is taken as the triplet in every method.", "ωB97M-V": 2.33, "PBE0-D3(BJ)": 2.75, "r²SCAN-D4": 3.14, "B2GP-PLYP-D3(BJ)": 2.35, "CCSD(T)": 2.35}, {"member": "e⁻ + Zr(OMe) → Zr + OCH3⁻", "note": "In the reference determinant of B2GP-PLYP-D3(BJ), Zr(OMe) is a mixture of spins (⟨S²⟩ is 0.95, against 0.75 for a pure doublet), which makes B2GP-PLYP-D3(BJ) less sure. One determinant may give only part of the spin–orbit lowering of the free Zr, so thresholds that produce it may be too high.", "ωB97M-V": 3.27, "PBE0-D3(BJ)": 3.33, "r²SCAN-D4": 3.31, "B2GP-PLYP-D3(BJ)": 3.33, "CCSD(T)": 3.4}, {"member": "e⁻ + Hf(OMe) → Hf + OCH3⁻", "note": "One determinant may give only part of the spin–orbit lowering of the free Hf, so thresholds that produce it may be too high.", "ωB97M-V": 3.69, "PBE0-D3(BJ)": 3.7, "r²SCAN-D4": 3.73, "B2GP-PLYP-D3(BJ)": 3.8, "CCSD(T)": 3.79}, {"member": "e⁻ + V(OMe) → V + OCH3⁻", "note": "The methods disagree on the spin of V: the sextet is lower in PBE0-D3(BJ) and r²SCAN-D4, by up to 0.53 eV. The relaxed V is taken as the quartet in every method.", "ωB97M-V": 2.24, "PBE0-D3(BJ)": 2.75, "r²SCAN-D4": 2.98, "B2GP-PLYP-D3(BJ)": 2.24, "CCSD(T)": 2.34}, {"member": "e⁻ + Nb(OMe) → Nb + OCH3⁻", "ωB97M-V": 2.67, "PBE0-D3(BJ)": 2.66, "r²SCAN-D4": 2.69, "B2GP-PLYP-D3(BJ)": 2.82, "CCSD(T)": 2.78}, {"member": "e⁻ + Ta(OMe) → Ta + OCH3⁻", "note": "The spin–orbit shift, which is only rough for a transition metal's ions, is 0.31 eV for this value. In the reference determinant of CCSD(T), Ta(OMe) is a mixture of spins (⟨S²⟩ is 2.18, against 2.00 for a pure triplet), which makes CCSD(T) and B2GP-PLYP-D3(BJ) less sure. Its own record has more doubts.", "ωB97M-V": 2.76, "PBE0-D3(BJ)": 2.89, "r²SCAN-D4": 2.9, "B2GP-PLYP-D3(BJ)": 2.86, "CCSD(T)": 2.9}, {"member": "e⁻ + Mo(OMe) → Mo + OCH3⁻", "ωB97M-V": 1.55, "PBE0-D3(BJ)": 1.5, "r²SCAN-D4": 1.53, "B2GP-PLYP-D3(BJ)": 1.64, "CCSD(T)": 1.52}, {"member": "e⁻ + W(OMe) → W + OCH3⁻", "note": "The methods disagree on the spin of W(OMe): the sextet is lower in PBE0-D3(BJ) and r²SCAN-D4, by up to 0.33 eV. The relaxed W(OMe) is taken as the quartet in every method. The spin–orbit shift, which is only rough for a transition metal's ions, is 0.35 eV for this value. Its own record has more doubts.", "ωB97M-V": 2.66, "PBE0-D3(BJ)": 2.17, "r²SCAN-D4": 2.1, "B2GP-PLYP-D3(BJ)": 2.73, "CCSD(T)": 2.51}, {"member": "e⁻ + Re(OMe) → Re + OCH3⁻", "ωB97M-V": 1.28, "PBE0-D3(BJ)": 1.42, "r²SCAN-D4": 1.59, "B2GP-PLYP-D3(BJ)": 1.38, "CCSD(T)": 1.18}, {"member": "e⁻ + Ru(OMe) → Ru + OCH3⁻", "note": "One determinant may give only part of the spin–orbit lowering of the free Ru, so thresholds that produce it may be too high.", "ωB97M-V": 1.42, "PBE0-D3(BJ)": 1.26, "r²SCAN-D4": 1.42, "B2GP-PLYP-D3(BJ)": 1.28, "CCSD(T)": 1.25}, {"member": "e⁻ + Co(OMe) → Co + OCH3⁻", "note": "The methods disagree on the spin of Co(OMe): the quintet is lower in B2GP-PLYP-D3(BJ), by up to 0.05 eV. The relaxed Co(OMe) is taken as the triplet in every method. In ωB97M-V, Co(OMe) is a mixture of spins (⟨S²⟩ is 2.33, against 2.00 for a pure triplet), and no energy is corrected for that.", "ωB97M-V": 1.63, "PBE0-D3(BJ)": 1.41, "r²SCAN-D4": 1.52, "B2GP-PLYP-D3(BJ)": 1.08, "CCSD(T)": 1.68}, {"member": "e⁻ + Rh(OMe) → Rh + OCH3⁻", "note": "The doublet of Rh lies too close to its quartet to be sure of its spin. One determinant may give only part of the spin–orbit lowering of the free Rh, so thresholds that produce it may be too high.", "ωB97M-V": 1.21, "PBE0-D3(BJ)": 1.0, "r²SCAN-D4": 1.13, "B2GP-PLYP-D3(BJ)": 0.98, "CCSD(T)": 1.01}, {"member": "e⁻ + Ir(OMe) → Ir + OCH3⁻", "ωB97M-V": 1.33, "PBE0-D3(BJ)": 1.29, "r²SCAN-D4": 1.59, "B2GP-PLYP-D3(BJ)": 1.36, "CCSD(T)": 1.36}, {"member": "e⁻ + Ni(OMe) → Ni + OCH3⁻", "note": "The double hybrid lies 0.72 eV outside the other functionals' range for this value. Either side may be wrong, as where one determinant describes a species badly. In the reference determinant of CCSD(T), Ni(OMe) is a mixture of spins (⟨S²⟩ is 1.41, against 0.75 for a pure doublet), which makes CCSD(T) and B2GP-PLYP-D3(BJ) less sure. Its own record has more doubts.", "ωB97M-V": 1.31, "PBE0-D3(BJ)": 1.19, "r²SCAN-D4": 1.38, "B2GP-PLYP-D3(BJ)": 0.47, "CCSD(T)": 1.34}, {"member": "e⁻ + Cu(OMe) → Cu + OCH3⁻", "ωB97M-V": 1.0, "PBE0-D3(BJ)": 0.86, "r²SCAN-D4": 1.06, "B2GP-PLYP-D3(BJ)": 1.0, "CCSD(T)": 1.12}, {"member": "e⁻ + Zn(OMe) → Zn + OCH3⁻", "ωB97M-V": -0.4, "PBE0-D3(BJ)": -0.29, "r²SCAN-D4": -0.17, "B2GP-PLYP-D3(BJ)": -0.31, "CCSD(T)": -0.29}, {"member": "e⁻ + B(OMe) → B + OCH3⁻", "ωB97M-V": 4.85, "PBE0-D3(BJ)": 4.73, "r²SCAN-D4": 4.66, "B2GP-PLYP-D3(BJ)": 4.72, "CCSD(T)": 4.67}, {"member": "e⁻ + Al(OMe) → Al + OCH3⁻", "ωB97M-V": 3.61, "PBE0-D3(BJ)": 3.41, "r²SCAN-D4": 3.42, "B2GP-PLYP-D3(BJ)": 3.55, "CCSD(T)": 3.55}, {"member": "e⁻ + Ga(OMe) → Ga + OCH3⁻", "ωB97M-V": 2.55, "PBE0-D3(BJ)": 2.52, "r²SCAN-D4": 2.56, "B2GP-PLYP-D3(BJ)": 2.65, "CCSD(T)": 2.6}, {"member": "e⁻ + In(OMe) → In + OCH3⁻", "ωB97M-V": 1.89, "PBE0-D3(BJ)": 1.86, "r²SCAN-D4": 1.89, "B2GP-PLYP-D3(BJ)": 1.98, "CCSD(T)": 1.93}, {"member": "e⁻ + Si(OMe) → Si + OCH3⁻", "ωB97M-V": 3.08, "PBE0-D3(BJ)": 3.0, "r²SCAN-D4": 2.98, "B2GP-PLYP-D3(BJ)": 3.04, "CCSD(T)": 3.0}, {"member": "e⁻ + Ge(OMe) → Ge + OCH3⁻", "note": "One determinant may give only part of the spin–orbit lowering of the free Ge, so thresholds that produce it may be too high.", "ωB97M-V": 2.16, "PBE0-D3(BJ)": 2.17, "r²SCAN-D4": 2.21, "B2GP-PLYP-D3(BJ)": 2.24, "CCSD(T)": 2.16}, {"member": "e⁻ + Sn(OMe) → Sn + OCH3⁻", "note": "One determinant may give only part of the spin–orbit lowering of the free Sn, so thresholds that produce it may be too high.", "ωB97M-V": 1.62, "PBE0-D3(BJ)": 1.62, "r²SCAN-D4": 1.66, "B2GP-PLYP-D3(BJ)": 1.69, "CCSD(T)": 1.64}, {"member": "e⁻ + P(OMe) → P + OCH3⁻", "ωB97M-V": 1.85, "PBE0-D3(BJ)": 1.84, "r²SCAN-D4": 1.8, "B2GP-PLYP-D3(BJ)": 1.77, "CCSD(T)": 1.66}, {"member": "e⁻ + As(OMe) → As + OCH3⁻", "ωB97M-V": 1.22, "PBE0-D3(BJ)": 1.25, "r²SCAN-D4": 1.26, "B2GP-PLYP-D3(BJ)": 1.23, "CCSD(T)": 1.11}, {"member": "e⁻ + Sb(OMe) → Sb + OCH3⁻", "ωB97M-V": 1.0, "PBE0-D3(BJ)": 1.01, "r²SCAN-D4": 1.0, "B2GP-PLYP-D3(BJ)": 1.01, "CCSD(T)": 0.91}, {"member": "e⁻ + Bi(OMe) → Bi + OCH3⁻", "ωB97M-V": 0.71, "PBE0-D3(BJ)": 0.72, "r²SCAN-D4": 0.7, "B2GP-PLYP-D3(BJ)": 0.74, "CCSD(T)": 0.6}, {"member": "e⁻ + Se(OMe) → Se + OCH3⁻", "ωB97M-V": 0.87, "PBE0-D3(BJ)": 0.94, "r²SCAN-D4": 0.94, "B2GP-PLYP-D3(BJ)": 0.86, "CCSD(T)": 0.83}, {"member": "e⁻ + Te(OMe) → Te + OCH3⁻", "ωB97M-V": 0.61, "PBE0-D3(BJ)": 0.65, "r²SCAN-D4": 0.63, "B2GP-PLYP-D3(BJ)": 0.62, "CCSD(T)": 0.6}], "agreement": {"margin": 0.05, "all methods": {"on_each_member's_sign": {"agree": 33, "disagree": 0}, "on_each_pair's_order": {"agree": 465, "disagree": 40, "too_close_to_tell": 23}}, "PBE0-D3(BJ) against ωB97M-V": {"on_each_member's_sign": {"agree": 33, "disagree": 0}, "on_each_pair's_order": {"agree": 494, "disagree": 13, "too_close_to_tell": 21}, "mean_difference": -0.00424, "mean_absolute_difference_as_percent_of_the_mean_size": 5.9, "mean_absolute_difference_in_changes_between_members_as_percent_of_their_mean_size": 14.6}, "r²SCAN-D4 against ωB97M-V": {"on_each_member's_sign": {"agree": 33, "disagree": 0}, "on_each_pair's_order": {"agree": 491, "disagree": 21, "too_close_to_tell": 16}, "mean_difference": 0.0594, "mean_absolute_difference_as_percent_of_the_mean_size": 8.0, "mean_absolute_difference_in_changes_between_members_as_percent_of_their_mean_size": 20.3}, "B2GP-PLYP-D3(BJ) against ωB97M-V": {"on_each_member's_sign": {"agree": 33, "disagree": 0}, "on_each_pair's_order": {"agree": 489, "disagree": 17, "too_close_to_tell": 22}, "mean_difference": -0.00576, "mean_absolute_difference_as_percent_of_the_mean_size": 5.9, "mean_absolute_difference_in_changes_between_members_as_percent_of_their_mean_size": 14.1}, "CCSD(T) against ωB97M-V": {"on_each_member's_sign": {"agree": 33, "disagree": 0}, "on_each_pair's_order": {"agree": 503, "disagree": 7, "too_close_to_tell": 18}, "mean_difference": 0.0106, "mean_absolute_difference_as_percent_of_the_mean_size": 5.0, "mean_absolute_difference_in_changes_between_members_as_percent_of_their_mean_size": 11.3}}}, {"quantity": "the threshold at 0 K of dissociative ionisation, in eV", "methods_and_checks": ["A threshold is the least energy that an electron has to bring for the parts at rest, with no barrier or resonance calculated, and a negative one means that the step gives out energy. Single points in PySCF, in a triple-zeta basis with diffuse functions (quadruple zeta for CCSD(T)), on ωB97X-D3(BJ) structures, with a shared spin–orbit shift and, unless the value is vertical, zero-point energy. A member may never have been made. Each ion has the lowest form that any start reached. Other isomers weren't searched for, and may lie lower. The check that follows covers only the members that are marked as within it. On 16 measured thresholds of dissociative ionisation (of halomethanes, three hydrides and three carbonyls), ωB97M-V is off by a mean of 0.25 eV (2.1%), which passes the limit of 3% that was set beforehand, as do its trends."], "members": [{"member": "e⁻ + Mg(OMe) → Mg⁺ + OCH3 + 2 e⁻", "ωB97M-V": 9.92, "PBE0-D3(BJ)": 9.95, "r²SCAN-D4": 9.95, "B2GP-PLYP-D3(BJ)": 10.09, "CCSD(T)": 10.18}, {"member": "e⁻ + Sc(OMe) → Sc⁺ + OCH3 + 2 e⁻", "note": "ωB97M-V is 0.50 eV from CCSD(T) for this value, so the main value is unsure. In the reference determinant of CCSD(T), Sc(OMe) is a mixture of spins (⟨S²⟩ is 0.22, against 0.00 for a pure singlet), which makes CCSD(T) and B2GP-PLYP-D3(BJ) less sure. Its own record has more doubts.", "ωB97M-V": 10.82, "PBE0-D3(BJ)": 10.71, "r²SCAN-D4": 10.73, "B2GP-PLYP-D3(BJ)": 10.99, "CCSD(T)": 11.32}, {"member": "e⁻ + Y(OMe) → Y⁺ + OCH3 + 2 e⁻", "note": "The methods disagree on the spin of Y⁺: the triplet is lower in PBE0-D3(BJ) and r²SCAN-D4, by up to 0.10 eV. The relaxed Y⁺ is taken as the singlet in every method. In ωB97M-V, Y⁺ is a mixture of spins (⟨S²⟩ is 0.51, against 0.00 for a pure singlet), and no energy is corrected for that.", "ωB97M-V": 11.23, "PBE0-D3(BJ)": 11.18, "r²SCAN-D4": 10.91, "B2GP-PLYP-D3(BJ)": 11.39, "CCSD(T)": 11.43}, {"member": "e⁻ + La(OMe) → La⁺ + OCH3 + 2 e⁻", "note": "One determinant may give only part of the spin–orbit lowering of the free La⁺, so thresholds that produce it may be too high.", "ωB97M-V": 10.41, "PBE0-D3(BJ)": 10.22, "r²SCAN-D4": 10.19, "B2GP-PLYP-D3(BJ)": 10.62, "CCSD(T)": 10.72}, {"member": "e⁻ + Ti(OMe) → Ti⁺ + OCH3 + 2 e⁻", "note": "The methods disagree on the spin of Ti(OMe): the doublet is lower in ωB97M-V, by up to 0.06 eV. The relaxed Ti(OMe) is taken as the quartet in every method. ωB97M-V is 0.58 eV from CCSD(T) for this value, so the main value is unsure.", "ωB97M-V": 10.4, "PBE0-D3(BJ)": 10.54, "r²SCAN-D4": 10.64, "B2GP-PLYP-D3(BJ)": 10.66, "CCSD(T)": 10.97}, {"member": "e⁻ + Zr(OMe) → Zr⁺ + OCH3 + 2 e⁻", "note": "In the reference determinant of B2GP-PLYP-D3(BJ), Zr(OMe) is a mixture of spins (⟨S²⟩ is 0.95, against 0.75 for a pure doublet), which makes B2GP-PLYP-D3(BJ) less sure. One determinant may give only part of the spin–orbit lowering of the free Zr⁺, so thresholds that produce it may be too high.", "ωB97M-V": 11.29, "PBE0-D3(BJ)": 11.03, "r²SCAN-D4": 11.05, "B2GP-PLYP-D3(BJ)": 11.35, "CCSD(T)": 11.57}, {"member": "e⁻ + Hf(OMe) → Hf⁺ + OCH3 + 2 e⁻", "note": "In ωB97M-V, Hf⁺ is a mixture of spins (⟨S²⟩ is 0.91, against 0.75 for a pure doublet), and no energy is corrected for that. One determinant may give only part of the spin–orbit lowering of the free Hf⁺, so thresholds that produce it may be too high.", "ωB97M-V": 11.6, "PBE0-D3(BJ)": 11.65, "r²SCAN-D4": 11.66, "B2GP-PLYP-D3(BJ)": 11.8, "CCSD(T)": 11.76}, {"member": "e⁻ + V(OMe) → V⁺ + OCH3 + 2 e⁻", "note": "ωB97M-V is 0.41 eV from CCSD(T) for this value, so the main value is unsure.", "ωB97M-V": 10.33, "PBE0-D3(BJ)": 10.5, "r²SCAN-D4": 10.74, "B2GP-PLYP-D3(BJ)": 10.42, "CCSD(T)": 10.74}, {"member": "e⁻ + Nb(OMe) → Nb⁺ + OCH3 + 2 e⁻", "note": "ωB97M-V is 0.36 eV from CCSD(T) for this value, so the main value is unsure. One determinant may give only part of the spin–orbit lowering of the free Nb⁺, so thresholds that produce it may be too high.", "ωB97M-V": 10.72, "PBE0-D3(BJ)": 10.91, "r²SCAN-D4": 11.15, "B2GP-PLYP-D3(BJ)": 10.98, "CCSD(T)": 11.08}, {"member": "e⁻ + Ta(OMe) → Ta⁺ + OCH3 + 2 e⁻", "note": "In the reference determinant of CCSD(T), Ta(OMe) is a mixture of spins (⟨S²⟩ is 2.18, against 2.00 for a pure triplet), which makes CCSD(T) and B2GP-PLYP-D3(BJ) less sure. One determinant may give only part of the spin–orbit lowering of the free Ta⁺, so thresholds that produce it may be too high.", "ωB97M-V": 11.93, "PBE0-D3(BJ)": 11.66, "r²SCAN-D4": 11.54, "B2GP-PLYP-D3(BJ)": 11.98, "CCSD(T)": 12.07}, {"member": "e⁻ + Mo(OMe) → Mo⁺ + OCH3 + 2 e⁻", "ωB97M-V": 9.93, "PBE0-D3(BJ)": 10.07, "r²SCAN-D4": 10.4, "B2GP-PLYP-D3(BJ)": 10.11, "CCSD(T)": 10.15}, {"member": "e⁻ + W(OMe) → W⁺ + OCH3 + 2 e⁻", "note": "The methods disagree on the spin of W(OMe): the sextet is lower in PBE0-D3(BJ) and r²SCAN-D4, by up to 0.33 eV. The relaxed W(OMe) is taken as the quartet in every method.", "ωB97M-V": 11.69, "PBE0-D3(BJ)": 11.36, "r²SCAN-D4": 11.41, "B2GP-PLYP-D3(BJ)": 11.76, "CCSD(T)": 11.69}, {"member": "e⁻ + Re(OMe) → Re⁺ + OCH3 + 2 e⁻", "ωB97M-V": 10.71, "PBE0-D3(BJ)": 10.3, "r²SCAN-D4": 10.34, "B2GP-PLYP-D3(BJ)": 10.72, "CCSD(T)": 10.43}, {"member": "e⁻ + Ru(OMe) → Ru⁺ + OCH3 + 2 e⁻", "note": "One determinant may give only part of the spin–orbit lowering of the free Ru⁺, so thresholds that produce it may be too high.", "ωB97M-V": 9.76, "PBE0-D3(BJ)": 9.94, "r²SCAN-D4": 10.32, "B2GP-PLYP-D3(BJ)": 9.94, "CCSD(T)": 10.01}, {"member": "e⁻ + Co(OMe) → Co⁺ + OCH3 + 2 e⁻", "note": "The methods disagree on the spin of Co(OMe): the quintet is lower in B2GP-PLYP-D3(BJ), by up to 0.05 eV. The relaxed Co(OMe) is taken as the triplet in every method. In ωB97M-V, Co(OMe) is a mixture of spins (⟨S²⟩ is 2.33, against 2.00 for a pure triplet), and no energy is corrected for that.", "ωB97M-V": 10.34, "PBE0-D3(BJ)": 10.41, "r²SCAN-D4": 10.89, "B2GP-PLYP-D3(BJ)": 10.0, "CCSD(T)": 10.62}, {"member": "e⁻ + Rh(OMe) → Rh⁺ + OCH3 + 2 e⁻", "note": "One determinant may give only part of the spin–orbit lowering of the free Rh⁺, so thresholds that produce it may be too high.", "ωB97M-V": 9.78, "PBE0-D3(BJ)": 9.9, "r²SCAN-D4": 10.22, "B2GP-PLYP-D3(BJ)": 9.88, "CCSD(T)": 9.99}, {"member": "e⁻ + Ir(OMe) → Ir⁺ + OCH3 + 2 e⁻", "note": "The methods disagree on the spin of Ir⁺: the triplet is lower in ωB97M-V, by up to 0.13 eV. The relaxed Ir⁺ is taken as the quintet in every method.", "ωB97M-V": 11.65, "PBE0-D3(BJ)": 11.53, "r²SCAN-D4": 11.81, "B2GP-PLYP-D3(BJ)": 11.67, "CCSD(T)": 11.57}, {"member": "e⁻ + Ni(OMe) → Ni⁺ + OCH3 + 2 e⁻", "note": "The double hybrid lies 0.66 eV outside the other functionals' range for this value. Either side may be wrong, as where one determinant describes a species badly. In the reference determinant of CCSD(T), Ni(OMe) is a mixture of spins (⟨S²⟩ is 1.41, against 0.75 for a pure doublet), which makes CCSD(T) and B2GP-PLYP-D3(BJ) less sure. Its own record has more doubts.", "ωB97M-V": 10.28, "PBE0-D3(BJ)": 10.39, "r²SCAN-D4": 11.05, "B2GP-PLYP-D3(BJ)": 9.62, "CCSD(T)": 10.47}, {"member": "e⁻ + Cu(OMe) → Cu⁺ + OCH3 + 2 e⁻", "ωB97M-V": 10.16, "PBE0-D3(BJ)": 10.22, "r²SCAN-D4": 10.73, "B2GP-PLYP-D3(BJ)": 10.33, "CCSD(T)": 10.4}, {"member": "e⁻ + Zn(OMe) → Zn⁺ + OCH3 + 2 e⁻", "ωB97M-V": 10.5, "PBE0-D3(BJ)": 10.38, "r²SCAN-D4": 10.64, "B2GP-PLYP-D3(BJ)": 10.48, "CCSD(T)": 10.63}, {"member": "e⁻ + B(OMe) → B⁺ + OCH3 + 2 e⁻", "ωB97M-V": 14.56, "PBE0-D3(BJ)": 14.75, "r²SCAN-D4": 14.81, "B2GP-PLYP-D3(BJ)": 14.68, "CCSD(T)": 14.44}, {"member": "e⁻ + Al(OMe) → Al⁺ + OCH3 + 2 e⁻", "ωB97M-V": 10.73, "PBE0-D3(BJ)": 10.87, "r²SCAN-D4": 10.96, "B2GP-PLYP-D3(BJ)": 10.93, "CCSD(T)": 11.06}, {"member": "e⁻ + Ga(OMe) → Ga⁺ + OCH3 + 2 e⁻", "ωB97M-V": 9.93, "PBE0-D3(BJ)": 9.93, "r²SCAN-D4": 10.11, "B2GP-PLYP-D3(BJ)": 10.1, "CCSD(T)": 10.12}, {"member": "e⁻ + In(OMe) → In⁺ + OCH3 + 2 e⁻", "ωB97M-V": 9.11, "PBE0-D3(BJ)": 9.05, "r²SCAN-D4": 9.19, "B2GP-PLYP-D3(BJ)": 9.21, "CCSD(T)": 9.22}, {"member": "e⁻ + Si(OMe) → Si⁺ + OCH3 + 2 e⁻", "ωB97M-V": 12.44, "PBE0-D3(BJ)": 12.57, "r²SCAN-D4": 12.66, "B2GP-PLYP-D3(BJ)": 12.54, "CCSD(T)": 12.66}, {"member": "e⁻ + Ge(OMe) → Ge⁺ + OCH3 + 2 e⁻", "ωB97M-V": 11.28, "PBE0-D3(BJ)": 11.37, "r²SCAN-D4": 11.55, "B2GP-PLYP-D3(BJ)": 11.46, "CCSD(T)": 11.5}, {"member": "e⁻ + Sn(OMe) → Sn⁺ + OCH3 + 2 e⁻", "ωB97M-V": 10.12, "PBE0-D3(BJ)": 10.15, "r²SCAN-D4": 10.3, "B2GP-PLYP-D3(BJ)": 10.26, "CCSD(T)": 10.31}, {"member": "e⁻ + P(OMe) → P⁺ + OCH3 + 2 e⁻", "ωB97M-V": 13.56, "PBE0-D3(BJ)": 13.73, "r²SCAN-D4": 13.81, "B2GP-PLYP-D3(BJ)": 13.62, "CCSD(T)": 13.68}, {"member": "e⁻ + As(OMe) → As⁺ + OCH3 + 2 e⁻", "note": "One determinant may give only part of the spin–orbit lowering of the free As⁺, so thresholds that produce it may be too high.", "ωB97M-V": 12.29, "PBE0-D3(BJ)": 12.45, "r²SCAN-D4": 12.62, "B2GP-PLYP-D3(BJ)": 12.41, "CCSD(T)": 12.45}, {"member": "e⁻ + Sb(OMe) → Sb⁺ + OCH3 + 2 e⁻", "note": "One determinant may give only part of the spin–orbit lowering of the free Sb⁺, so thresholds that produce it may be too high.", "ωB97M-V": 11.04, "PBE0-D3(BJ)": 11.12, "r²SCAN-D4": 11.26, "B2GP-PLYP-D3(BJ)": 11.12, "CCSD(T)": 11.16}, {"member": "e⁻ + Bi(OMe) → Bi⁺ + OCH3 + 2 e⁻", "note": "One determinant may give only part of the spin–orbit lowering of the free Bi⁺, so thresholds that produce it may be too high.", "ωB97M-V": 9.38, "PBE0-D3(BJ)": 9.45, "r²SCAN-D4": 9.57, "B2GP-PLYP-D3(BJ)": 9.47, "CCSD(T)": 9.45}, {"member": "e⁻ + Se(OMe) → Se⁺ + OCH3 + 2 e⁻", "ωB97M-V": 12.05, "PBE0-D3(BJ)": 12.04, "r²SCAN-D4": 12.11, "B2GP-PLYP-D3(BJ)": 11.99, "CCSD(T)": 11.97}, {"member": "e⁻ + Te(OMe) → Te⁺ + OCH3 + 2 e⁻", "ωB97M-V": 11.06, "PBE0-D3(BJ)": 11.02, "r²SCAN-D4": 11.04, "B2GP-PLYP-D3(BJ)": 11.02, "CCSD(T)": 11.0}], "agreement": {"margin": 0.05, "all methods": {"on_each_member's_sign": {"agree": 33, "disagree": 0}, "on_each_pair's_order": {"agree": 432, "disagree": 70, "too_close_to_tell": 26}}, "PBE0-D3(BJ) against ωB97M-V": {"on_each_member's_sign": {"agree": 33, "disagree": 0}, "on_each_pair's_order": {"agree": 485, "disagree": 15, "too_close_to_tell": 28}, "mean_difference": 0.0106, "mean_absolute_difference_as_percent_of_the_mean_size": 1.2, "mean_absolute_difference_in_changes_between_members_as_percent_of_their_mean_size": 14.0}, "r²SCAN-D4 against ωB97M-V": {"on_each_member's_sign": {"agree": 33, "disagree": 0}, "on_each_pair's_order": {"agree": 453, "disagree": 44, "too_close_to_tell": 31}, "mean_difference": 0.162, "mean_absolute_difference_as_percent_of_the_mean_size": 2.6, "mean_absolute_difference_in_changes_between_members_as_percent_of_their_mean_size": 26.2}, "B2GP-PLYP-D3(BJ) against ωB97M-V": {"on_each_member's_sign": {"agree": 33, "disagree": 0}, "on_each_pair's_order": {"agree": 492, "disagree": 14, "too_close_to_tell": 22}, "mean_difference": 0.0788, "mean_absolute_difference_as_percent_of_the_mean_size": 1.3, "mean_absolute_difference_in_changes_between_members_as_percent_of_their_mean_size": 12.3}, "CCSD(T) against ωB97M-V": {"on_each_member's_sign": {"agree": 33, "disagree": 0}, "on_each_pair's_order": {"agree": 492, "disagree": 14, "too_close_to_tell": 22}, "mean_difference": 0.176, "mean_absolute_difference_as_percent_of_the_mean_size": 2.0, "mean_absolute_difference_in_changes_between_members_as_percent_of_their_mean_size": 15.2}}}, {"quantity": "the threshold at 0 K of dissociative attachment, with the electron on what remains, in eV", "methods_and_checks": ["A threshold is the least energy that an electron has to bring for the parts at rest, with no barrier or resonance calculated, and a negative one means that the step gives out energy. Single points in PySCF, in a triple-zeta basis with diffuse functions (quadruple zeta for CCSD(T)), on ωB97X-D3(BJ) structures, with a shared spin–orbit shift and, unless the value is vertical, zero-point energy. A member may never have been made. Each ion has the lowest form that any start reached. Other isomers weren't searched for, and may lie lower. Thresholds of attachment aren't checked against measurements."], "members": [{"member": "e⁻ + La(OMe) → La⁻ + OCH3", "note": "One determinant may give only part of the spin–orbit lowering of the free La⁻, so thresholds that produce it may be too high.", "ωB97M-V": 4.7, "PBE0-D3(BJ)": 4.31, "r²SCAN-D4": 4.25, "B2GP-PLYP-D3(BJ)": 4.74, "CCSD(T)": 4.65}, {"member": "e⁻ + Ti(OMe) → Ti⁻ + OCH3", "note": "The methods disagree on the spin of Ti(OMe): the doublet is lower in ωB97M-V, by up to 0.06 eV. The relaxed Ti(OMe) is taken as the quartet in every method.", "ωB97M-V": 3.74, "PBE0-D3(BJ)": 3.74, "r²SCAN-D4": 3.7, "B2GP-PLYP-D3(BJ)": 3.96, "CCSD(T)": 3.99}, {"member": "e⁻ + Zr(OMe) → Zr⁻ + OCH3", "note": "In the reference determinant of B2GP-PLYP-D3(BJ), Zr(OMe) is a mixture of spins (⟨S²⟩ is 0.95, against 0.75 for a pure doublet), which makes B2GP-PLYP-D3(BJ) less sure. One determinant may give only part of the spin–orbit lowering of the free Zr⁻, so thresholds that produce it may be too high.", "ωB97M-V": 4.44, "PBE0-D3(BJ)": 4.1, "r²SCAN-D4": 4.02, "B2GP-PLYP-D3(BJ)": 4.64, "CCSD(T)": 4.63}, {"member": "e⁻ + V(OMe) → V⁻ + OCH3", "ωB97M-V": 3.25, "PBE0-D3(BJ)": 3.33, "r²SCAN-D4": 3.46, "B2GP-PLYP-D3(BJ)": 3.41, "CCSD(T)": 3.5}, {"member": "e⁻ + Nb(OMe) → Nb⁻ + OCH3", "note": "One determinant may give only part of the spin–orbit lowering of the free Nb⁻, so thresholds that produce it may be too high.", "ωB97M-V": 3.43, "PBE0-D3(BJ)": 3.54, "r²SCAN-D4": 3.61, "B2GP-PLYP-D3(BJ)": 3.64, "CCSD(T)": 3.47}, {"member": "e⁻ + Ta(OMe) → Ta⁻ + OCH3", "note": "In the reference determinant of CCSD(T), Ta(OMe) is a mixture of spins (⟨S²⟩ is 2.18, against 2.00 for a pure triplet), which makes CCSD(T) and B2GP-PLYP-D3(BJ) less sure. One determinant may give only part of the spin–orbit lowering of the free Ta⁻, so thresholds that produce it may be too high.", "ωB97M-V": 4.44, "PBE0-D3(BJ)": 4.12, "r²SCAN-D4": 4.07, "B2GP-PLYP-D3(BJ)": 4.57, "CCSD(T)": 4.46}, {"member": "e⁻ + Mo(OMe) → Mo⁻ + OCH3", "ωB97M-V": 2.39, "PBE0-D3(BJ)": 2.53, "r²SCAN-D4": 2.6, "B2GP-PLYP-D3(BJ)": 2.57, "CCSD(T)": 2.36}, {"member": "e⁻ + W(OMe) → W⁻ + OCH3", "note": "The methods disagree on the spin of W(OMe): the sextet is lower in PBE0-D3(BJ) and r²SCAN-D4, by up to 0.33 eV. The relaxed W(OMe) is taken as the quartet in every method. The spin–orbit shift, which is only rough for a transition metal's ions, is 0.33 eV for this value.", "ωB97M-V": 3.06, "PBE0-D3(BJ)": 2.79, "r²SCAN-D4": 2.8, "B2GP-PLYP-D3(BJ)": 3.22, "CCSD(T)": 2.95}, {"member": "e⁻ + Ru(OMe) → Ru⁻ + OCH3", "note": "One determinant may give only part of the spin–orbit lowering of the free Ru⁻, so thresholds that produce it may be too high.", "ωB97M-V": 1.94, "PBE0-D3(BJ)": 1.86, "r²SCAN-D4": 1.97, "B2GP-PLYP-D3(BJ)": 1.92, "CCSD(T)": 1.76}, {"member": "e⁻ + Co(OMe) → Co⁻ + OCH3", "note": "The methods disagree on the spin of Co(OMe): the quintet is lower in B2GP-PLYP-D3(BJ), by up to 0.05 eV. The relaxed Co(OMe) is taken as the triplet in every method. In ωB97M-V, Co(OMe) is a mixture of spins (⟨S²⟩ is 2.33, against 2.00 for a pure triplet), and no energy is corrected for that.", "ωB97M-V": 2.09, "PBE0-D3(BJ)": 1.92, "r²SCAN-D4": 2.0, "B2GP-PLYP-D3(BJ)": 1.71, "CCSD(T)": 2.16}, {"member": "e⁻ + Rh(OMe) → Rh⁻ + OCH3", "note": "One determinant may give only part of the spin–orbit lowering of the free Rh⁻, so thresholds that produce it may be too high.", "ωB97M-V": 1.67, "PBE0-D3(BJ)": 1.46, "r²SCAN-D4": 1.51, "B2GP-PLYP-D3(BJ)": 1.51, "CCSD(T)": 1.42}, {"member": "e⁻ + Ir(OMe) → Ir⁻ + OCH3", "ωB97M-V": 1.39, "PBE0-D3(BJ)": 1.26, "r²SCAN-D4": 1.38, "B2GP-PLYP-D3(BJ)": 1.36, "CCSD(T)": 1.25}, {"member": "e⁻ + Ni(OMe) → Ni⁻ + OCH3", "note": "In the reference determinant of CCSD(T), Ni(OMe) is a mixture of spins (⟨S²⟩ is 1.41, against 0.75 for a pure doublet), which makes CCSD(T) and B2GP-PLYP-D3(BJ) less sure. In B2GP-PLYP-D3(BJ), Ni(OMe) slid away from the electronic state that it started in.", "ωB97M-V": 1.72, "PBE0-D3(BJ)": 1.56, "r²SCAN-D4": 1.79, "B2GP-PLYP-D3(BJ)": 0.97, "CCSD(T)": 1.7}, {"member": "e⁻ + Cu(OMe) → Cu⁻ + OCH3", "ωB97M-V": 1.37, "PBE0-D3(BJ)": 1.14, "r²SCAN-D4": 1.21, "B2GP-PLYP-D3(BJ)": 1.44, "CCSD(T)": 1.42}, {"member": "e⁻ + B(OMe) → B⁻ + OCH3", "ωB97M-V": 5.99, "PBE0-D3(BJ)": 5.64, "r²SCAN-D4": 5.47, "B2GP-PLYP-D3(BJ)": 6.0, "CCSD(T)": 5.95}, {"member": "e⁻ + Al(OMe) → Al⁻ + OCH3", "ωB97M-V": 4.75, "PBE0-D3(BJ)": 4.28, "r²SCAN-D4": 4.22, "B2GP-PLYP-D3(BJ)": 4.75, "CCSD(T)": 4.66}, {"member": "e⁻ + Ga(OMe) → Ga⁻ + OCH3", "note": "One determinant may give only part of the spin–orbit lowering of the free Ga⁻, so thresholds that produce it may be too high.", "ωB97M-V": 3.84, "PBE0-D3(BJ)": 3.56, "r²SCAN-D4": 3.53, "B2GP-PLYP-D3(BJ)": 3.98, "CCSD(T)": 3.89}, {"member": "e⁻ + In(OMe) → In⁻ + OCH3", "note": "One determinant may give only part of the spin–orbit lowering of the free In⁻, so thresholds that produce it may be too high.", "ωB97M-V": 3.11, "PBE0-D3(BJ)": 2.86, "r²SCAN-D4": 2.83, "B2GP-PLYP-D3(BJ)": 3.25, "CCSD(T)": 3.17}, {"member": "e⁻ + Si(OMe) → Si⁻ + OCH3", "ωB97M-V": 3.26, "PBE0-D3(BJ)": 2.93, "r²SCAN-D4": 2.84, "B2GP-PLYP-D3(BJ)": 3.29, "CCSD(T)": 3.14}, {"member": "e⁻ + Ge(OMe) → Ge⁻ + OCH3", "ωB97M-V": 2.46, "PBE0-D3(BJ)": 2.23, "r²SCAN-D4": 2.16, "B2GP-PLYP-D3(BJ)": 2.58, "CCSD(T)": 2.43}, {"member": "e⁻ + Sn(OMe) → Sn⁻ + OCH3", "ωB97M-V": 1.97, "PBE0-D3(BJ)": 1.74, "r²SCAN-D4": 1.69, "B2GP-PLYP-D3(BJ)": 2.07, "CCSD(T)": 1.94}, {"member": "e⁻ + P(OMe) → P⁻ + OCH3", "ωB97M-V": 2.53, "PBE0-D3(BJ)": 2.45, "r²SCAN-D4": 2.42, "B2GP-PLYP-D3(BJ)": 2.61, "CCSD(T)": 2.52}, {"member": "e⁻ + As(OMe) → As⁻ + OCH3", "ωB97M-V": 1.89, "PBE0-D3(BJ)": 1.84, "r²SCAN-D4": 1.8, "B2GP-PLYP-D3(BJ)": 2.02, "CCSD(T)": 1.93}, {"member": "e⁻ + Sb(OMe) → Sb⁻ + OCH3", "ωB97M-V": 1.39, "PBE0-D3(BJ)": 1.33, "r²SCAN-D4": 1.31, "B2GP-PLYP-D3(BJ)": 1.55, "CCSD(T)": 1.47}, {"member": "e⁻ + Bi(OMe) → Bi⁻ + OCH3", "ωB97M-V": 1.02, "PBE0-D3(BJ)": 0.98, "r²SCAN-D4": 0.97, "B2GP-PLYP-D3(BJ)": 1.2, "CCSD(T)": 1.11}, {"member": "e⁻ + Se(OMe) → Se⁻ + OCH3", "ωB97M-V": 0.35, "PBE0-D3(BJ)": 0.32, "r²SCAN-D4": 0.27, "B2GP-PLYP-D3(BJ)": 0.43, "CCSD(T)": 0.42}, {"member": "e⁻ + Te(OMe) → Te⁻ + OCH3", "ωB97M-V": 0.17, "PBE0-D3(BJ)": 0.11, "r²SCAN-D4": 0.09, "B2GP-PLYP-D3(BJ)": 0.29, "CCSD(T)": 0.27}], "agreement": {"margin": 0.05, "all methods": {"on_each_member's_sign": {"agree": 27, "disagree": 0}, "on_each_pair's_order": {"agree": 319, "disagree": 18, "too_close_to_tell": 14}}, "PBE0-D3(BJ) against ωB97M-V": {"on_each_member's_sign": {"agree": 27, "disagree": 0}, "on_each_pair's_order": {"agree": 336, "disagree": 4, "too_close_to_tell": 11}, "mean_difference": -0.164, "mean_absolute_difference_as_percent_of_the_mean_size": 7.0, "mean_absolute_difference_in_changes_between_members_as_percent_of_their_mean_size": 11.1}, "r²SCAN-D4 against ωB97M-V": {"on_each_member's_sign": {"agree": 27, "disagree": 0}, "on_each_pair's_order": {"agree": 331, "disagree": 6, "too_close_to_tell": 14}, "mean_difference": -0.163, "mean_absolute_difference_as_percent_of_the_mean_size": 8.0, "mean_absolute_difference_in_changes_between_members_as_percent_of_their_mean_size": 14.9}, "B2GP-PLYP-D3(BJ) against ωB97M-V": {"on_each_member's_sign": {"agree": 27, "disagree": 0}, "on_each_pair's_order": {"agree": 327, "disagree": 7, "too_close_to_tell": 17}, "mean_difference": 0.0489, "mean_absolute_difference_as_percent_of_the_mean_size": 5.5, "mean_absolute_difference_in_changes_between_members_as_percent_of_their_mean_size": 11.0}, "CCSD(T) against ωB97M-V": {"on_each_member's_sign": {"agree": 27, "disagree": 0}, "on_each_pair's_order": {"agree": 333, "disagree": 1, "too_close_to_tell": 17}, "mean_difference": 0.00963, "mean_absolute_difference_as_percent_of_the_mean_size": 3.4, "mean_absolute_difference_in_changes_between_members_as_percent_of_their_mean_size": 8.1}}}]}